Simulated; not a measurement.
{"formula": "Na2PbPuF8", "space_group": "Pmmm", "property": "relaxed structure and formation energy", "method": {"name": "r²SCAN", "program": "dft", "known_error": "On compounds of Pa to Cm in our tests, with or without rVV10, it missed over 50 measured formation enthalpies by 0.07 to 0.08 eV per atom and 147 volumes by 2.2% on average."}, "notes": ["A learned potential took the relaxation's first steps, and DFT finished it. No distortion of lower symmetry was looked for, except any that an order of spins or orbitals brings, so the crystal may be unstable against one.", "The values with spin–orbit coupling rest on a further run, with no atom moved and the spins started along c. All the others leave it out. With Pa to Cm we haven't tested the coupling's effect on the formation energy against measurement, and it can differ much between functionals and between programs.", "The hull is built from a list of measured and predicted phases of these elements, in the same method. Most of those were relaxed by a learned potential and then loosely by DFT, which in a few left the potential's cell as it was.", "In our tests the cohesive energies of Th to Cm missed by up to 1 eV per atom.", "Without spin–orbit coupling, which lowers free atoms of Tl, Pb, Bi and Po, the cohesive energy is too high.", "The density takes Pu's mass number as 244.", "A label such as F1 counts that element's sites, in the structure's order.", "The formation energy is relative to bcc Na, fcc Pb, distorted δ-Pu (not its usual form, antiferromagnetic in r²SCAN, unlike the real metal) and F₂ molecules.", "Our list of phases has no other structure of this formula, so none was compared.", "A partly filled 5f shell has several states in r²SCAN, and a calculation can end in one that is up to 0.1 eV per atom above the lowest, with another gap and another ranking of the magnetic orders.", "The moments on plutonium are the spins alone, without the orbital moment, which opposes the spin and is usually as large or larger. The real moments on plutonium, and their order, may be quite different, or they may vanish.", "Plutonium has no stable isotope, so this crystal is radioactive.", "r²SCAN can choose the wrong magnetic order, or give one to a crystal that really has none."], "caution": "Some of these results are doubtful; see the notes after them.", "values": {"formation_energy_eV_per_atom": -3.275, "energy_above_hull_meV_per_atom": 30, "cohesive_energy_eV_per_atom": 4.55, "band_gap_eV": 0.93, "gap_is_direct": false, "least_direct_gap_eV": 0.95, "density_g_per_cm3": 6.1, "volume_Å3_per_atom": 14.74, "magnetic_order": "ferromagnetic", "kind_of_order_is_decided_in_this_method": false, "net_moment_μB_per_formula_unit": 4.0, "formation_energy_with_spin_orbit_eV_per_atom": -3.252, "band_gap_with_spin_orbit_eV": 1.03, "dimensions_of_bonding": 3, "is_polar": false, "nearest_neighbours_Å": {"Pu–F": 2.21, "Na–F": 2.31, "Pb–F": 2.45}, "neighbours": {"Na": "8 F (2 at 2.31, 4 at 2.47 and 2 at 2.64 Å) [NaF₈ cube]", "Pb": "8 F (4 at 2.45 and 4 at 2.64 Å) [PbF₈ cube]", "Pu": "8 F (4 at 2.21 and 4 at 2.33 Å) [PuF₈ cube]", "F1": "2 Na at 2.31 Å and 2 Pb at 2.45 Å", "F2": "2 Pu at 2.33 Å (116° apart) and 2 Na at 2.64 Å", "F3": "1 Pu at 2.21 Å, 2 Na at 2.47 Å and 1 Pb at 2.64 Å"}, "shortest_distances_of_other_pairs_Å": {"Na–Na": 3.72, "Na–Pb": 3.91, "Pb–Pb": 3.94, "Pu–Pu": 3.94, "Pb–Pu": 3.98}, "lowest_mixture_of_other_formulas": [{"formula": "Na2PuF6", "space_group": "P-3", "share_of_atoms": 0.75, "formation_energy_eV_per_atom": -3.555, "structure_is_by_analogy": true}, {"formula": "PbF2", "space_group": "Fm-3m", "share_of_atoms": 0.25, "formation_energy_eV_per_atom": -2.557, "structure_is_from": "the Materials Project"}], "energy_above_that_mixture_meV_per_atom": 30}, "structure": {"cell": {"a": 3.944, "b": 5.637, "c": 7.957}, "sites": [["Na", "2q", 0, 0, 0.2336], ["Pb", "1f", 0.5, 0.5, 0], ["Pu", "1h", 0.5, 0.5, 0.5], ["F", "2m", 0, 0.2424, 0], ["F", "2n", 0, 0.2803, 0.5], ["F", "4v", 0.5, 0.2555, 0.283]], "relaxed_in": "r²SCAN", "before_relaxation": {"source": "a calculated one from the Alexandria database", "space_group": "Pmmm", "cell": {"a": 3.998, "b": 5.703, "c": 8.073}, "sites": [["Na", "2q", 0, 0, 0.2354], ["Pb", "1f", 0.5, 0.5, 0], ["Pu", "1h", 0.5, 0.5, 0.5], ["F", "2m", 0, 0.2433, 0], ["F", "2n", 0, 0.2806, 0.5], ["F", "4v", 0.5, 0.2609, 0.2844]]}}, "notes_on_the_results": {"notes": ["Another state ties with parallel spins, which are shown by convention.", "Through its 8 F, Na shares edges with 4 Na, 4 Pb and 4 Pu. Through its 8 F, Pb shares edges with 8 Na, 2 Pb and 2 Pu. Through its 8 F, Pu shares edges with 8 Na, 2 Pb and 2 Pu.", "The magnetic order is undecided, since the lowest states are too close to rank with confidence.", "The band gap is indirect, from the zone-boundary point k = (0.5, 0.5, 0.5) to the zone-boundary point k = (0.5, 0, 0). Both edges of the gap belong to the majority spin. The least direct gap within one spin lies at the zone-boundary point k = (0.5, 0.5, 0.5). r²SCAN puts the filled 5f levels of plutonium too high and the empty ones too low, so the real gap may be much wider than r²SCAN's, as it was by 1.5 to 2 eV in our tests of three dioxides. Here k is in the reciprocal axes of the conventional cell.", "Spin–orbit coupling changes the gap by at most a third, and on average narrows the direct gaps by under a third of the least one, so the bands are taken not to be inverted by it.", "A run with spin–orbit coupling can settle in several states, so it was started both afresh and from the saved density of a run without the coupling. The start from the density gives the values with the coupling, since it ended 58 meV per Pu atom below the fresh start, which had a gap of 1.00 eV. These starts can't rule out a still lower state. Each run that read the density was on the DFT code, and its time includes a repeat of the run that saved it."]}, "run_times": {"relaxation_and_ground_state": ["The learned potential PET-OMat, first guess at the structure, which DFT may not use (12 atoms): 12 s on 4 vCPUs (Intel Xeon).", "r²SCAN single point, 10 runs (spin-polarised): from 41 s (12 atoms, 48 k-points) to 2.2 min (12 atoms, 210 k-points) on 4 vCPUs (Intel Xeon), summing to 11 min.", "r²SCAN single point, 9 runs (spin-polarised): from 11 s (24 atoms, 60 k-points, light settings) to 52 s (48 atoms, 3×3×3 k-mesh, light settings) on 16 vCPUs (Intel Xeon), summing to 3.7 min.", "r²SCAN relaxation (12 atoms, 48 k-points, spin-polarised, 6 steps): 1.7 min on 4 vCPUs (Intel Xeon).", "r²SCAN relaxation (12 atoms, 108 k-points, spin-polarised, 2 steps): 23 s on 16 vCPUs (Intel Xeon).", "r²SCAN single point with band energies, 2 runs (12 atoms, 240 k-points, spin-polarised): 39 s (bands at 18 k-points) and 49 s (bands at 153 k-points) on 16 vCPUs (Intel Xeon).", "r²SCAN single point with band energies (12 atoms, 80 k-points, bands at 18 k-points, spin-polarised): 1.9 min on 4 vCPUs (Intel Xeon).", "r²SCAN+SOC single point with band energies, 2 runs (12 atoms, 80 k-points): 2.5 min (bands at 18 k-points) and 4.0 min (with a search for the band edges over many further k-points) on 16 vCPUs (Intel Xeon).", "r²SCAN+SOC single point with band energies, 2 runs (12 atoms, 80 k-points): 4.6 min (bands at 18 k-points) and 21 min (with a search for the band edges over many further k-points) on 4 vCPUs (Intel Xeon).", "Together these used 5.9 vCPU-hours."]}}